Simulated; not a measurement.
{"formula": "Mg2Zr2CuAgAu2", "space_group": "P-4m2", "property": "relaxed structure and formation energy", "method": {"name": "r²SCAN", "program": "our DFT code", "known_error": "On alloys and other crystals with few anions or none in our tests, it missed measured formation enthalpies by 0.05 eV per atom and volumes by 1.5% on average. Its competing phases and elements may have used any of our builds. Put on one zero, their energies agreed within 0.13 meV per atom in nine of ten, but about one magnetic run in fifty ended in another state."}, "notes": ["A learned potential took the relaxation's first steps, and DFT finished it. No distortion of lower symmetry was looked for, except any that an order of spins or orbitals brings, so the crystal may be unstable against one.", "The values with spin–orbit coupling rest on a further run, with no atom moved. All the others leave it out. In our tests on six compounds, our DFT code and VASP differed by 0.01 eV per atom on average in the coupling's effect on the formation energy.", "The hull is built from a list of measured and predicted phases of these elements, in the same method. Most of those were relaxed by a learned potential and then loosely by DFT, which in a few left the potential's cell as it was.", "In our tests the cohesive energies of 22 transition metals missed by 0.4 eV per atom on average, and a compound carries its elements' errors in proportion.", "The states at the Fermi level are averaged over about 0.1 eV.", "A label such as Au1 counts that element's sites, in the structure's order.", "Our list of phases has no other structure of this formula, so none was compared."], "structure": {"cell": {"a": 4.669, "c": 6.641}, "sites": [["Mg", "2g", 0, 0.5, 0.2478], ["Zr", "2g", 0, 0.5, 0.7615], ["Cu", "1a", 0, 0, 0], ["Ag", "1c", 0.5, 0.5, 0.5], ["Au", "1b", 0.5, 0.5, 0], ["Au", "1d", 0, 0, 0.5]], "relaxed_in": "r²SCAN", "before_relaxation": {"source": "a calculated one from the Open Quantum Materials Database", "space_group": "P-4m2", "cell": {"a": 4.699, "c": 6.69}, "sites": [["Mg", "2g", 0, 0.5, 0.2471], ["Zr", "2g", 0, 0.5, 0.7618], ["Cu", "1a", 0, 0, 0], ["Ag", "1c", 0.5, 0.5, 0.5], ["Au", "1b", 0.5, 0.5, 0], ["Au", "1d", 0, 0, 0.5]]}}, "values": {"formation_energy_eV_per_atom": -0.413, "energy_above_hull_meV_per_atom": 6, "cohesive_energy_eV_per_atom": 3.96, "band_gap_eV": 0.0, "states_at_fermi_level_per_eV_per_atom": 0.41, "unenhanced_sommerfeld_coefficient_mJ_per_K2_per_mol_of_atoms": 0.97, "density_g_per_cm3": 9.13, "volume_Å3_per_atom": 18.1, "magnetic_order": "none", "formation_energy_with_spin_orbit_eV_per_atom": -0.433, "band_gap_with_spin_orbit_eV": 0.0, "states_at_fermi_level_with_spin_orbit_per_eV_per_atom": 0.43, "dimensions_of_bonding": 3, "is_polar": false, "nearest_neighbours_Å": {"Zr–Au": 2.82, "Zr–Cu": 2.82, "Mg–Au": 2.86, "Mg–Cu": 2.86, "Mg–Ag": 2.87}, "neighbours": {"Mg": "2 Cu at 2.86 Å, 4 Au (2 at 2.86 and 2 at 2.87 Å), 2 Ag at 2.87 Å and 5 Zr (1 at 3.23 and 4 at 3.30 Å)", "Zr": "2 Cu at 2.82 Å, 4 Au (2 at 2.82 and 2 at 2.91 Å), 2 Ag at 2.91 Å and 5 Mg (1 at 3.23 and 4 at 3.30 Å)", "Cu": "4 Zr at 2.82 Å, 4 Mg at 2.86 Å and 6 Au (4 at 3.30 and 2 at 3.32 Å)", "Ag": "4 Mg at 2.87 Å, 4 Zr at 2.91 Å and 6 Au (4 at 3.30 and 2 at 3.32 Å)", "Au1": "4 Zr at 2.82 Å, 4 Mg at 2.86 Å, 4 Cu at 3.30 Å and 2 Ag at 3.32 Å", "Au2": "4 Mg at 2.87 Å, 4 Zr at 2.91 Å, 4 Ag at 3.30 Å and 2 Cu at 3.32 Å"}, "lowest_mixture_of_other_formulas": [{"formula": "MgZrAu2", "space_group": "Fm-3m", "share_of_atoms": 0.4, "formation_energy_eV_per_atom": -0.644, "structure_is_from": "the Materials Project"}, {"formula": "MgAg", "space_group": "Pm-3m", "share_of_atoms": 0.225, "formation_energy_eV_per_atom": -0.211, "structure_is_from": "the Materials Project"}, {"formula": "Zr7Cu10", "space_group": "Cmce", "share_of_atoms": 0.212, "formation_energy_eV_per_atom": -0.183, "structure_is_from": "the Materials Project"}, {"formula": "MgZrAu", "space_group": "P6_3/mmc", "share_of_atoms": 0.113, "formation_energy_eV_per_atom": -0.51, "structure_is_by_analogy": true}, {"formula": "Zr2AgAu", "space_group": "Pmma", "share_of_atoms": 0.05, "formation_energy_eV_per_atom": -0.369, "structure_is_from": "OQMD"}], "energy_above_that_mixture_meV_per_atom": 6}, "notes_on_the_results": {"notes": ["The formation energy is relative to hcp Mg, ω-Zr (lower in r²SCAN than its usual form), fcc Cu, fcc Ag and fcc Au.", "No lower state came from starting with parallel or opposed spins."]}, "run_times": {"relaxation_and_ground_state": ["The learned potential PET-MAD, first guess at the structure, which DFT may not use (8 atoms): 14 s on 4 vCPUs (AMD EPYC).", "Our DFT code, r²SCAN single point, 10 runs: from 9 s (8 atoms, 216 k-points, light settings) to 39 s (16 atoms, 128 k-points, spin-polarised, light settings) on 4 vCPUs (AMD EPYC), summing to 3.5 min.", "Our DFT code, r²SCAN single point, 2 runs (16 atoms, spin-polarised, light settings): 18 s (128 k-points) and 21 s (108 k-points) on 16 vCPUs (AMD EPYC).", "Our DFT code, r²SCAN relaxation (8 atoms, 256 k-points, 4 steps): 27 s on 4 vCPUs (AMD EPYC).", "Our DFT code, r²SCAN single point with band energies (8 atoms, 294 k-points, bands at 157 k-points): 28 s on 4 vCPUs (AMD EPYC).", "Our DFT code, r²SCAN single point with density of states (8 atoms, 108 k-points, 864-point k-mesh for the density of states): 22 s on 4 vCPUs (AMD EPYC).", "Our DFT code, r²SCAN+SOC single point with density of states (8 atoms, 108 k-points, 864-point k-mesh for the density of states): 19 s on 16 vCPUs (AMD EPYC).", "Together these used 36 vCPU-minutes."]}}